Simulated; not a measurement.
{"formula": "FeNi", "space_group": "Fd-3m", "property": "optical response and colour of a metal", "method": {"name": "r²SCAN", "program": "dft", "known_error": "In our tests on 21 metals, its reflectance near 633 nm missed the measured one by 4 percentage points in the median, but by 19 to 28 in copper, TiN and AuAl₂, and in an earlier test by 38 in VN."}, "notes": ["The spectrum is that of independent particles, without local fields or spin–orbit coupling. The free electrons' damping isn't calculated, but taken as 0.1 eV. The transitions between bands are smeared by 0.1 eV, and their lifetimes, which would smooth peaks and dips, are left out.", "A reflectance is a flat surface's at normal incidence, and the colour is that of its mirror reflection in daylight. They and ε are means over polarisations. The film is free-standing and has that mean ε, and the sunlight is AM1.5G. The sphere is far smaller than the wavelength, and a value for a range is a mean over photon energy. The dip is the lowest clear local minimum from 390 to 750 nm, and its place is only rough.", "These are the figures of the magnetic order that is given, and can change much with that order. The plasma energy and colour can be far off if the moments are false.", "The lowest plasmon is taken as the first energy at which ε₁ rises through zero with an ε₂ under 2, or under 5 if that zero is sharp. The strongest peak of energy loss can lie far higher.", "The remaining notes are on the crystal's structure and ground state.", "r²SCAN puts the magnetic metals Cr, Fe and Co too low in energy beside many of their compounds, so one that has been made can seem unstable, most of all where that element is among its competing phases.", "r²SCAN can give a metal moments that are too large, or that the real one lacks, and can choose the wrong order."], "caution": "The crystal's structure or ground state is in some doubt; see the notes after the results.", "values": {"unscreened_plasma_energy_of_free_electrons_eV": 6.75, "lowest_plasmon_eV": 6.79, "interband_onset_eV": null, "reflectance_percent": {"450 nm": 61, "550 nm": 62, "633 nm": 60, "650 nm": 60}, "permittivity_at_633_nm": {"ε1": -4.2, "ε2": 25}, "dip_in_reflectance": {"wavelength_nm": 750, "reflectance_percent": 56}, "interband_ε2": {"0.5 eV": 74, "0.75 eV": 30, "1 eV": 15, "1.25 eV": 14, "1.5 eV": 17, "2 eV": 24, "3 eV": 12, "5 eV": 6.2}, "plasmonic_quality_−ε1/ε2_at_633_nm": 0.17, "colour_CIELAB": {"L*": 83, "a*": -2, "b*": 1, "C*": 3}, "sunlight_absorbed_by_an_opaque_piece_percent": 32, "daylight_through_a_10_nm_film_percent": 19, "absorption_of_a_small_sphere_in_water_um2_per_um3": {"400 to 700 nm": 15, "700 to 1350 nm": 5.6}, "mean_interband_ε2_from_800_to_2500_nm": 25}, "structure": {"origin_choice": 2, "cell": {"a": 5.638}, "sites": [["Fe", "8a", 0.125, 0.125, 0.125], ["Ni", "8b", 0.375, 0.375, 0.375]], "relaxed_in": "r²SCAN", "starting_structure": "a calculated one from the Alexandria database"}, "ground_state": {"method": "r²SCAN", "program": "dft", "energy_above_hull_meV_per_atom": 98, "magnetic_order": "ferromagnetic"}, "notes_on_the_results": {"notes": ["With the transitions between bands, the lowest plasmon lies at 6.79 eV, where the mean ε₁ rises through zero and ε₂, with the free electrons' part, is 2.6. With such a loss a zero counts only if its width is under a fifth of its energy, and this one's width is 1.11 eV.", "Up to 8 eV, the mean ε₂ of the transitions between bands has local peaks of 24 at 2.0 eV and 6.7 at 7.3 eV. It is already over 1 at 0.3 eV, the lowest energy that is looked at, so no onset is given. A clear window, in which it stays under 1 just above the plasmon, is looked for only where the plasmon lies under 5 eV.", "The absorption of a small sphere of it in water has no strong, clear peak between 0.5 and 5 eV, but rises to 85 μm² per μm³ by 5 eV. The sphere's plasmon needs ε₁ near −3.5 and a small ε₂.", "The remaining notes are on the crystal's structure and ground state.", "The crystal lies 98 meV per atom above another structure of this formula, a measured one (COD 9010017) in space group P4/mmm."]}, "run_times": {"this_property": ["r²SCAN single point with independent-particle optics (4 atoms, 17×17×17 k-mesh, 76 bands, k·p interpolation between the k-points, spin-polarised): 3.3 min on 4 vCPUs (Intel Xeon)."]}}